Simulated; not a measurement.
{"formula": "BaBiO2I", "space_group": "Cmcm", "property": "large polarons", "method": {"name": "r²SCAN, by Fröhlich's model and Feynman's solution of it, from the band masses, the Born charges and the vibrations at Γ", "program": "dft", "known_error": "In our tests on six simple semiconductors and halides, the electrons' coupling lay within 20% of the value that follows from measurements in five (listed by Devreese, arXiv:cond-mat/0004497) and was half of it in CuCl (whose measured phonon we took from memory), and holes, edges of d or f bands and compounds of Pb, Bi or Po weren't tested."}, "notes": ["Spin–orbit coupling is left out. Where an edge is made of the levels of Bi or I, other than s levels, it can change that carrier's mass severalfold, and the other values change with the mass.", "Masses are in electron masses, at the polar phonons' energy from each band edge, and α is the Fröhlich coupling. The model leaves out short-range forces, which can trap a carrier whatever its α.", "Here k is in the reciprocal vectors of the cell that is given.", "The remaining notes are on the crystal's structure and ground state.", "With spin–orbit coupling a gap in r²SCAN is usually too narrow, so it needn't be nearer the real one than the gap without."], "values": {"electron_frohlich_coupling": 2.72, "electron_polaron_binding_meV": 93, "electron_polaron_mass_m_e": 1.3, "hole_frohlich_coupling": 5.72, "hole_polaron_binding_meV": null, "hole_polaron_mass_m_e": null, "mean_longitudinal_polar_phonon_meV": 35}, "structure": {"cell": {"a": 6.11, "b": 14.274, "c": 5.864}, "sites": [["Ba", "4c", 0, 0.1009, 0.25], ["Bi", "4c", 0, 0.432, 0.25], ["O", "8e", 0.2785, 0, 0], ["I", "4c", 0, 0.7527, 0.25]], "relaxed_in": "r²SCAN", "starting_structure": "a measured one from the Crystallography Open Database"}, "ground_state": {"method": "r²SCAN", "program": "dft", "energy_above_hull_meV_per_atom": 0, "magnetic_order": "none"}, "notes_on_the_results": {"notes": ["ε∞ is 4.36 and ε₀ is 11.9, and 1/ε∞ − 1/ε₀, as a mean over directions, is 0.144. The longitudinal polar modes that screen most lie between 9 and 55 meV. One mean stands for them only roughly.", "Electrons, at the zone-boundary point k = (0, 1, 0): the conductivity mass is 0.62, and α uses ⟨√m⟩² = 0.78. Summed over the polar modes, α is 2.72, and with a mean phonon of 33 meV the length √(ħ/2mω) is 12.2 Å. The polaron is bound by 93.1 meV, and its mass is 1.3. With the band's anisotropy, the coupling adds to the polaron's mass, to first order, as α = 3.40 would in a round band. By direction and band, the masses run from about 0.36 to 4.1 or more, so one mass stands for them only roughly. Another valley at a point near k = (0.28, 0, 0), 0.06 eV further from the gap, is left out.", "Holes, at a point near k = (0.53, 0, 0): the conductivity mass is 2.6, and α uses ⟨√m⟩² = 3.5. Summed over the polar modes, α is 5.72, and with a mean phonon of 33 meV the length √(ħ/2mω) is 5.7 Å. The polaron is bound by 212 meV, and its mass is 32. With the band's anisotropy, the coupling adds to the polaron's mass, to first order, as α = 7.89 would in a round band. By direction and band, the masses run from about 1.3 to 29 or more, so one mass stands for them only roughly. The polaron's binding and mass count as no value, since so strongly coupled a carrier may well trap itself and hop, which a large polaron's model doesn't describe.", "Each band within 0.12 eV of an edge is calculated out to 0.4 Å⁻¹ from it, and interpolated smoothly between the calculated directions. The conductivity mass is from the carriers' mean squared speed in those bands, by Boltzmann's weights. Their kT is set to two fifths of the phonons' energy, so that a parabolic band's current would be carried at that energy.", "For the coupling and the range of masses, a band is taken as a parabola in each direction, which understates α and the polaron's mass where it flattens further out. Where it doesn't reach the phonons' energy, the parabola is fitted where it comes nearest to that, and is rough. In the coupling, a split-off band counts by its Boltzmann factor at 300 K, or is left out if it's over 0.04 eV away and flat in some direction. A polaron's mass is the conductivity mass times the factor that Feynman's whole solution gives for the ellipsoid that best fits its band.", "The remaining notes are on the crystal's structure and ground state.", "Without spin–orbit coupling, a wide gap in r²SCAN of an oxide of Bi is typically within about 10% of the measured edge of absorption."]}, "run_times": {"this_property": ["r²SCAN DFPT Γ-point phonons, permittivity and Born charges with their ground state (10 atoms, 36 k-points, further k-points of its own for the field's response): 23 s on 16 vCPUs (AMD EPYC).", "r²SCAN single point with band energies, 5 runs (10 atoms, 36 k-points): from 8 s (bands at 7 k-points) to 20 s (bands at 56 k-points) on 4 vCPUs (AMD EPYC), summing to 55 s.", "r²SCAN single point with band energies (10 atoms, 36 k-points, bands at 99 k-points): 10 s on 16 vCPUs (AMD EPYC).", "Together these used 12 vCPU-minutes."]}}